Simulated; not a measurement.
{"formula": "Rb3ZnSn4", "space_group": "Pmmn", "property": "relaxed structure and formation energy", "method": {"name": "r²SCAN", "program": "dft", "known_error": "On alloys and other crystals with few anions or none in our tests, it missed measured formation enthalpies by 0.05 eV per atom and volumes by 1.5% on average. Its competing phases and elements may have used any of our builds. Put on one zero, their energies agreed within 0.13 meV per atom in nine of ten, but about one magnetic run in fifty ended in another state."}, "notes": ["A learned potential took the relaxation's first steps, and DFT finished it. No distortion of lower symmetry was looked for, except any that an order of spins or orbitals brings, so the crystal may be unstable against one.", "The values with spin–orbit coupling rest on a further run, with no atom moved. All the others leave it out.", "The hull is built from a list of measured and predicted phases of these elements, in the same method. Most of those were relaxed by a learned potential and then loosely by DFT, which in a few left the potential's cell as it was.", "The states at the Fermi level are averaged over about 0.1 eV.", "A label such as Rb1 counts that element's sites, in the structure's order.", "The formation energy is relative to bcc Rb, hcp Zn and grey Sn.", "Our list of phases has no other structure of this formula, so none was compared.", "r²SCAN puts grey tin, the reference for Sn, about 0.1 eV per atom too far below white tin, the metal (against the real difference in Mehl et al., arXiv:2010.07168). So a metal's formation energy can be about 0.1 eV too high for each Sn atom, as our fit to measured intermetallics also finds, with a wide scatter. That changes its energy above the hull only where elemental Sn is a competing phase."], "structure": {"origin_choice": 2, "cell": {"a": 7.219, "b": 13.531, "c": 6.36}, "sites": [["Rb", "2a", 0.25, 0.25, 0.05], ["Rb", "4e", 0.25, 0.0107, 0.6673], ["Zn", "2b", 0.25, 0.75, 0.8098], ["Sn", "4e", 0.25, 0.6339, 0.1632], ["Sn", "4f", 0.5262, 0.25, 0.5354]], "relaxed_in": "r²SCAN", "before_relaxation": {"source": "a calculated one from the Alexandria database", "space_group": "Pmmn", "origin_choice": 2, "cell": {"a": 7.161, "b": 13.678, "c": 6.468}, "sites": [["Rb", "2a", 0.25, 0.25, 0.0468], ["Rb", "4e", 0.25, 0.0085, 0.6716], ["Zn", "2b", 0.25, 0.75, 0.8125], ["Sn", "4e", 0.25, 0.634, 0.1666], ["Sn", "4f", 0.521, 0.25, 0.533]]}}, "values": {"formation_energy_eV_per_atom": -0.273, "energy_above_hull_meV_per_atom": 31, "cohesive_energy_eV_per_atom": 2.37, "band_gap_eV": 0.0, "states_at_fermi_level_per_eV_per_atom": 0.36, "unenhanced_sommerfeld_coefficient_mJ_per_K2_per_mol_of_atoms": 0.85, "density_g_per_cm3": 4.26, "volume_Å3_per_atom": 38.83, "magnetic_order": "none", "formation_energy_with_spin_orbit_eV_per_atom": -0.274, "band_gap_with_spin_orbit_eV": 0.0, "states_at_fermi_level_with_spin_orbit_per_eV_per_atom": 0.36, "dimensions_of_bonding": 3, "is_polar": false, "nearest_neighbours_Å": {"Zn–Sn": 2.73, "Rb–Zn": 3.64, "Rb–Sn": 3.68}, "neighbours": {"Rb1": "8 Sn (2 at 3.68, 2 at 3.83 and 4 at 4.16 Å), 2 Zn at 3.72 Å and 2 Rb at 4.05 Å", "Rb2": "1 Zn at 3.64 Å, 8 Sn at 3.71 to 4.12 Å and 3 Rb (1 at 4.05 and 2 at 4.20 Å)", "Zn": "4 Sn (2 at 2.73 and 2 at 2.74 Å) and 4 Rb (2 at 3.64 and 2 at 3.72 Å)", "Sn1": "1 Zn at 2.74 Å, 3 Sn (2 at 2.96 and 1 at 3.14 Å) and 6 Rb at 3.71 to 4.16 Å", "Sn2": "1 Zn at 2.73 Å, 3 Sn (2 at 2.96 and 1 at 3.23 Å) and 6 Rb at 3.68 to 4.09 Å [1 more Sn at 3.99 Å]"}, "lowest_mixture_of_other_formulas": [{"formula": "RbSn", "space_group": "I4_1/acd", "share_of_atoms": 0.67, "formation_energy_eV_per_atom": -0.374, "structure_is_from": "the Materials Project"}, {"formula": "Rb4Zn2Sn21", "space_group": "Ama2", "share_of_atoms": 0.212, "formation_energy_eV_per_atom": -0.208, "structure_is_by_analogy": true}, {"formula": "RbZn13", "space_group": "Fm-3c", "share_of_atoms": 0.118, "formation_energy_eV_per_atom": -0.082, "structure_is_from": "the Materials Project"}], "energy_above_that_mixture_meV_per_atom": 31}, "notes_on_the_results": {"notes": ["The relaxed crystal is itself among the listed phases, one from Alexandria.", "No moments survive from a start with parallel spins."]}, "run_times": {"relaxation_and_ground_state": ["The learned potential PET-MAD, first guess at the structure, which DFT may not use (16 atoms): 11 s on 4 vCPUs (Intel Xeon).", "r²SCAN single point, 2 runs (16 atoms): 14 s (60 k-points, light settings) and 31 s (18 k-points, spin-polarised) on 4 vCPUs (Intel Xeon).", "r²SCAN single point (16 atoms, 60 k-points, spin-polarised, light settings): 16 s on 16 vCPUs (Intel Xeon).", "r²SCAN relaxation, 2 runs (16 atoms): 36 s (150 k-points, 5 steps) and 39 s (64 k-points, 7 steps) on 16 vCPUs (Intel Xeon).", "r²SCAN single point with band energies (16 atoms, 72 k-points, bands at 102 k-points): 22 s on 16 vCPUs (Intel Xeon).", "r²SCAN single point with density of states (16 atoms, 32 k-points, 256-point k-mesh for the density of states): 32 s on 16 vCPUs (Intel Xeon).", "r²SCAN+SOC single point with density of states (16 atoms, 32 k-points, 256-point k-mesh for the density of states): 58 s on 16 vCPUs (Intel Xeon).", "Together these used 58 vCPU-minutes."]}}